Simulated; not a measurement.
{"formula": "Ba2InTaO6", "space_group": "Fm-3m", "property": "point defect", "of": {"defect": "La on Ba's site"}, "method": {"name": "HSE06 supercell at one k-point, with the atoms held where r²SCAN left them after a search in PBEsol, and corrected for its size", "program": "VASP 6.6.1, with our DFT code for the band gap and the permittivities, and pydefect 0.10.1 for the correction"}, "notes": ["Where La has a partly filled d or f shell, its levels are less sure, since its structures and spins come from semilocal functionals, and a hybrid too can misplace such a shell.", "This La has its usual valence at a charge of +1, so at −3 the last electrons may be trapped on the host's atoms beside it. Only the nearest neighbours are listed, so longer bonds may be left out.", "In such a compound of Ta, HSE06's gap may be too wide as well as too narrow, and the levels' depths err with it.", "The remaining notes are on the crystal's structure and ground state.", "In a wide-gap oxide of Ti, V, Nb, Ta, Mo or W, the gap in r²SCAN is typically 0 to 15% below the measured edge of absorption, by our tests."], "caution": "Some of these results are doubtful; see the notes after them.", "values": {"host_band_gap_eV": 5.88, "stable_charges": null, "transition_levels": [{"charges": "+1/-3", "above_valence_band_eV": null, "below_conduction_band_eV": null}]}, "structure": {"cell": {"a": 8.305}, "sites": [["Ba", "8c", 0.25, 0.25, 0.25], ["In", "4a", 0, 0, 0], ["Ta", "4b", 0.5, 0.5, 0.5], ["O", "24e", 0.2604, 0, 0]], "relaxed_in": "r²SCAN", "starting_structure": "a calculated one from the Materials Project"}, "ground_state": {"method": "r²SCAN", "program": "our DFT code", "energy_above_hull_meV_per_atom": 0, "magnetic_order": "none"}, "notes_on_the_results": {"notes": ["Charges from +1 to −3 were calculated, in a supercell of 60 atoms whose images lie 10.2 Å apart. There, at one mean-value k-point, away from Γ, VASP relaxed 21 defect structures with PBEsol, and then, with r²SCAN, the best at each charge that the defect held. A relaxation stops, often at its first step in the second functional, once it is predicted to gain under 4 meV more in the first or 8 meV in the second, and that gain is counted. One that runs out of steps may have up to 50 meV left. The size correction (after Kumagai and Oba) uses a static permittivity of 26.", "VASP then ran HSE06 on five of the defect's structures and on the perfect cell, with the atoms held. Those are the states that were stable in r²SCAN or might become so, with any other spin that lay lowest in PBEsol but that neither of the two could hold, and the hybrid hasn't tested any other charge. The valence-band top is the perfect cell's highest level, moved by r²SCAN's step from its k-point to the true top, and the gap of 5.9 eV is HSE06's by our DFT code. These values leave out spin–orbit coupling, which narrows the ground state's gap by 0.05 eV.", "The study in r²SCAN has these doubts. At a charge of 0 the electron settles on La, whose empty 4f levels r²SCAN puts too low, so that charge's energy and levels aren't settled. Whether a charge more negative than 0 is stable isn't known, since that turns on an energy that this method can't give. The hybrid ran only on its structures, so a level beside a charge of 0 isn't settled here either.", "As the Fermi level rises through the gap, the defect's charge seems to go from +1 to −3. (+1/−3) isn't settled: at a charge of 0, the study in r²SCAN, with self-interaction taken out, traps its electron, and the hybrid binds it less than that study does, and by under 0.6 eV if at all, on a structure from that study. Whatever that state's energy, the charges +1 and −1 cross 4.96 eV above the valence-band top and 0.92 eV below the conduction-band bottom, so the donor level is at least that deep. The charge of −3 may not be stable at all, since the state at a charge of 0 may lie lower.", "Counting from the valence-band top, the study from r²SCAN's energies, in the same gap, has (+1/0) at 4.42 eV; (0/−3) unsettled at 5.17 eV. That study's energy at a charge of 0 isn't plain r²SCAN's, whose self-interaction tends to spread a carrier. The trapped electron's energy is taken from its orbital, as calculated in the same structure without that carrier. Not all of that study's levels are settled.", "At a charge of +1, it has 12 O at 2.63 to 3.05 Å, where Ba had 12 O at 2.94 Å. At a charge of −3, it has 8 O at 2.27 to 2.99 Å, where Ba had 12 O at 2.94 Å (of which 4 O are now 3.39 to 3.86 Å away), and lies 0.4 Å off the site, and one O atom has moved 1.7 Å towards the defect's site.", "With self-interaction taken out, the study in r²SCAN traps an electron 1.46 eV from the conduction-band bottom, at a charge of 0. Methods can differ by half an eV or more on such a carrier, even on one structure.", "These further numbers aren't settled. A state at a charge of 0 isn't counted, since a carrier is bound less than in r²SCAN with its self-interaction taken out. If it is counted, then by HSE06's own states, at +1, 0, −1, −2 and −3, (+1/−3) lies 0.97 eV below the conduction-band bottom, and the metastable (+1/0) lies 0.04 eV below the conduction-band bottom."], "on_the_method": {"known_error": "Twenty donors' levels were 0.13 eV from measured ones on average, but the eight deeper than 0.1 eV were 0.3 off and the worst 1.2."}}, "run_times": {"this_property": ["Our DFT code, HSE06 single point with band energies (10 atoms, 4×4×4 k-mesh, bands at 1 k-point): 33 s on 16 vCPUs (Intel Xeon).", "Our DFT code, r²SCAN single point with band energies (10 atoms, 5×5×5 k-mesh, bands at 4 k-points): 6 s on 4 vCPUs (Intel Xeon).", "Our DFT code, r²SCAN DFPT Γ-point phonons, permittivity and Born charges with their ground state (10 atoms, 4×4×4 k-mesh, further k-points of its own for the field's response): 30 s on 4 vCPUs (AMD EPYC).", "pydefect, finite-size charge corrections, 34 runs: 2 to 4 s each on 4 vCPUs, summing to 83 s.", "Its runs, timed or not, include those on the perfect crystal, and the semilocal search for the defect's structures."]}}